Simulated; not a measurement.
{"formula": "La2O2(SO4)", "space_group": "C2/c", "property": "phonon spectrum", "method": {"name": "harmonic phonons by finite displacements in r²SCAN", "program": "The DFT code for the forces and phonopy 4.13 for the interpolation, with our own scripts for the force constants and sums", "known_error": "In our tests of r²SCAN on insulators without moments, the highest optical frequency at Γ, without any longitudinal shift, was typically 1.3% from the measured one (91 crystals) and the entropy at 298 K 1.2% (62), with nine in ten within about 6 and 4%, but one soft polar mode was 30% too low."}, "notes": ["The force constants are from frozen waves at 6 distinct wavevectors, on a superlattice that is at least 8 Å across.", "The LO–TO splitting is from Born charges and ε∞ found by perturbation theory with r²SCAN.", "The optical frequencies at Γ are without the shift of the longitudinal modes.", "On a superlattice under 10 Å across the displacements may be off by 5% or more, since it has few of the long waves on which they rest.", "The sums over the modes are given whether or not the crystal survives to each temperature, and leave out anharmonicity and thermal expansion.", "An instability between the calculated wavevectors could be missed, as could a weak one to a uniform strain.", "The Debye temperature is that of a Debye spectrum with the same mean frequency, and can lie far from the usual one, which rests on the sound waves.", "The dispersion's lines are in the reciprocal axes of the conventional cell, and run from Γ up to the wave that doubles the primitive cell. A point with * is interpolated, which is least sure for the lowest branches, and can make a real mode imaginary. At ζ = 0 the longitudinal modes have their shift for that direction. On a superlattice under 10 Å across, a low mode with * can be off by half or more, as one was in our test of HfVGe.", "Wavevectors q are in the reciprocal axes of the conventional cell.", "The remaining notes are on the crystal's structure and ground state.", "The gap in r²SCAN is typically 20 to 30% too narrow, by our tests."], "values": {"has_imaginary_modes": false, "highest_frequency_cm-1": 1206, "optical_frequencies_at_gamma_cm-1": [85, 96, 100, 105, 107, 112, 122, 125, 137, 140, 145, 153, 157, 170, 171, 175, 190, 194, 196, 204, 216, 277, 294, 294, 323, 338, 342, 356, 397, 400, 433, 434, 451, 464, 464, 477, 516, 583, 586, 606, 629, 633, 641, 986, 989, 1052, 1088, 1088, 1129, 1142, 1147], "highest_longitudinal_frequency_at_gamma_cm-1": 1205, "frequencies_at_zone_boundary_cm-1": {"q = (1, 0, 0)": [42, 52, 79, 91, 97, 98, 100, 104, 116, 125, 129, 132, 140, 149, 150, 160, 168, 169, 172, 175, 191, 194, 216, 254, 278, 292, 296, 320, 338, 345, 357, 396, 399, 439, 451, 459, 464, 478, 510, 517, 583, 586, 606, 629, 634, 652, 986, 989, 1052, 1088, 1090, 1128, 1142, 1205], "q = (0, 0, 1/2)": [55, 55, 66, 66, 98, 98, 113, 113, 120, 120, 135, 135, 142, 142, 156, 156, 173, 173, 183, 183, 190, 190, 200, 200, 285, 285, 321, 321, 370, 370, 382, 382, 434, 434, 457, 457, 468, 468, 498, 498, 585, 585, 624, 624, 638, 638, 987, 987, 1087, 1087, 1117, 1117, 1150, 1150], "q = (1, 0, 1/2)": [61, 61, 70, 70, 92, 92, 108, 108, 124, 124, 132, 132, 143, 143, 166, 166, 167, 167, 181, 181, 194, 194, 200, 200, 284, 284, 322, 322, 375, 375, 383, 383, 414, 414, 455, 455, 470, 470, 495, 495, 585, 585, 622, 622, 643, 643, 987, 987, 1082, 1082, 1107, 1107, 1163, 1163], "q = (1/2, 1/2, 0)": [78, 86, 98, 104, 106, 112, 116, 120, 122, 128, 131, 145, 150, 153, 159, 166, 172, 174, 188, 188, 195, 206, 210, 215, 276, 277, 281, 282, 329, 331, 347, 348, 418, 440, 467, 468, 472, 485, 516, 521, 604, 606, 611, 621, 636, 638, 984, 991, 1080, 1083, 1108, 1138, 1139, 1155], "q = (1/2, 1/2, 1/2)": [84, 88, 94, 101, 103, 110, 117, 120, 129, 131, 136, 143, 151, 152, 162, 168, 181, 184, 186, 187, 189, 197, 202, 208, 288, 289, 291, 293, 315, 316, 328, 329, 429, 430, 474, 478, 496, 500, 501, 504, 604, 604, 619, 619, 636, 637, 987, 987, 1078, 1078, 1132, 1136, 1138, 1140]}, "dispersion_cm-1": {"(ζ, 0, 0)": {"ζ = 0": [0, 0, 0, 85, 96, 100, 105, 107, 112, 122, 125, 137, 140, 153, 157, 162, 170, 171, 175, 190, 194, 204, 216, 240, 277, 294, 294, 323, 338, 347, 356, 397, 400, 433, 451, 464, 464, 477, 510, 516, 583, 586, 606, 629, 633, 652, 986, 989, 1052, 1088, 1088, 1129, 1142, 1206], "ζ = 1/2*": [26, 34, 65, 84, 86, 100, 101, 106, 111, 126, 129, 139, 140, 155, 157, 159, 164, 173, 175, 184, 189, 197, 216, 249, 277, 291, 297, 321, 338, 346, 356, 397, 400, 436, 447, 464, 466, 477, 510, 516, 583, 586, 606, 629, 633, 652, 986, 989, 1052, 1088, 1089, 1130, 1141, 1206], "ζ = 1": [42, 52, 79, 91, 97, 98, 100, 104, 116, 125, 129, 132, 140, 149, 150, 160, 168, 169, 172, 175, 191, 194, 216, 254, 278, 292, 296, 320, 338, 345, 357, 396, 399, 439, 451, 459, 464, 478, 510, 517, 583, 586, 606, 629, 634, 652, 986, 989, 1052, 1088, 1090, 1128, 1142, 1205]}, "(0, ζ, 0)": {"ζ = 0": [0, 0, 0, 89, 96, 100, 105, 112, 122, 125, 127, 137, 140, 145, 153, 157, 170, 171, 175, 190, 194, 196, 204, 216, 294, 294, 320, 323, 342, 356, 397, 400, 433, 434, 450, 464, 464, 469, 477, 517, 586, 598, 606, 629, 633, 641, 986, 989, 1052, 1088, 1129, 1142, 1147, 1147], "ζ = 1/2*": [71, 98, 99, 104, 104, 110, 118, 120, 122, 127, 129, 140, 154, 156, 158, 159, 174, 175, 184, 191, 195, 208, 210, 212, 276, 277, 281, 282, 330, 330, 347, 349, 418, 440, 463, 472, 473, 485, 514, 523, 604, 606, 611, 621, 636, 638, 984, 991, 1080, 1083, 1108, 1137, 1141, 1154], "ζ = 1": [42, 52, 79, 91, 97, 98, 100, 104, 116, 125, 129, 132, 140, 149, 150, 160, 168, 169, 172, 175, 191, 194, 216, 254, 278, 292, 296, 320, 338, 345, 357, 396, 399, 439, 451, 459, 464, 478, 510, 517, 583, 586, 606, 629, 634, 652, 986, 989, 1052, 1088, 1090, 1128, 1142, 1205]}, "(0, 0, ζ)": {"ζ = 0": [0, 0, 0, 85, 96, 100, 105, 107, 122, 125, 128, 137, 140, 146, 153, 169, 170, 171, 175, 190, 194, 198, 204, 216, 277, 294, 323, 338, 340, 356, 397, 400, 420, 433, 451, 464, 464, 472, 477, 516, 583, 586, 619, 629, 633, 642, 986, 989, 1088, 1088, 1102, 1129, 1142, 1157], "ζ = 1/4*": [28, 34, 56, 77, 88, 98, 111, 114, 121, 122, 132, 138, 140, 146, 150, 167, 172, 173, 176, 187, 190, 192, 202, 212, 279, 292, 319, 330, 350, 367, 389, 393, 427, 435, 452, 462, 466, 470, 484, 511, 583, 585, 621, 628, 635, 641, 986, 989, 1087, 1087, 1107, 1126, 1144, 1155], "ζ = 1/2": [55, 55, 66, 66, 98, 98, 113, 113, 120, 120, 135, 135, 142, 142, 156, 156, 173, 173, 183, 183, 190, 190, 200, 200, 285, 285, 321, 321, 370, 370, 382, 382, 434, 434, 457, 457, 468, 468, 498, 498, 585, 585, 624, 624, 638, 638, 987, 987, 1087, 1087, 1117, 1117, 1150, 1150]}}, "density_of_states": {"bin_width_cm-1": 100, "percent_of_modes": [9, 32, 8, 10, 12, 5, 9, 0, 0, 4, 4, 7, 0]}, "mean_frequency_cm-1": 409, "mean_frequency_by_element_cm-1": {"La": 138, "S": 682, "O": 454}, "debye_temperature_of_the_mean_frequency_K": 785, "widest_gap_cm-1": 332, "branch_groups": [{"branches": 24, "range_cm-1": [0, 254], "kinetic_energy_percent": {"La": 48, "O": 44}}, {"branches": 16, "range_cm-1": [264, 523], "kinetic_energy_percent": {"O": 97}}, {"branches": 6, "range_cm-1": [583, 652], "kinetic_energy_percent": {"O": 79, "S": 21}}, {"branches": 2, "range_cm-1": [984, 991], "kinetic_energy_percent": {"O": 99}}, {"branches": 6, "range_cm-1": [1052, 1206], "kinetic_energy_percent": {"O": 56, "S": 44}}], "zero_point_energy_meV_per_atom": 76.1, "vibrational_free_energy_meV_per_atom": {"50 K": 76, "100 K": 74, "200 K": 63, "298 K": 45, "600 K": -44, "1000 K": -215}, "vibrational_entropy_J_per_K_mol_atoms": {"50 K": 1.7, "100 K": 6.0, "200 K": 14.2, "298 K": 20.8, "600 K": 35.0, "1000 K": 46.9}, "isochoric_heat_capacity_J_per_K_mol_atoms": {"50 K": 3.8, "100 K": 8.9, "200 K": 14.8, "298 K": 18.1, "600 K": 22.3, "1000 K": 23.9}, "isochoric_specific_heat_at_298_K_J_per_g_K": 0.4, "mean_on_site_force_constant_N_per_m": {"La": 195, "S": 1222, "O": 280}, "rms_displacement_along_one_axis_at_298_K_Å": {"La": 0.077, "S": 0.08, "O": 0.103}, "rms_displacement_along_one_axis_at_0_K_Å": {"La": 0.033, "S": 0.042, "O": 0.061}, "rms_displacement_by_axis_at_298_K_Å": {"La": {"a": 0.082, "b": 0.075, "c": 0.073}, "S": {"a": 0.08, "b": 0.079, "c": 0.08}, "O": {"a": 0.106, "b": 0.104, "c": 0.099}}}, "measured": ["Measured: Debye temperature 360 K (powder, calorimetric, common value for Y, La, Eu compounds, ±50 K).", "Measured: Debye temperature 360 K (powder, calorimetric, common value for Y, La and Eu compounds, +/-50 K, heat-pulse calorimetry)."], "structure": {"cell": {"a": 14.409, "b": 4.288, "c": 8.389, "beta": 107.05}, "sites": [["La", "8f", 0.1673, 0.0057, 0.0836], ["S", "4e", 0, 0.442, 0.25], ["O", "8f", 0.001, 0.2387, 0.3941], ["O", "8f", 0.0888, 0.3657, 0.7931], ["O", "8f", 0.2473, 0.4869, 0.6236]], "relaxed_in": "r²SCAN", "starting_structure": "a calculated one from the Materials Project"}, "ground_state": {"method": "r²SCAN", "program": "dft", "energy_above_hull_meV_per_atom": 0, "magnetic_order": "none"}, "notes_on_the_results": {"notes": ["The zone's boundary is listed only where a wave doubles the cell. The softest mode there has 90% of its kinetic energy on La and 10% on O, and moves the atoms mostly along b."]}, "run_times": {"this_property": ["r²SCAN single point, 29 runs (18 atoms, 48 k-points): 15 to 40 s each on 4 vCPUs (AMD EPYC), summing to 14 min.", "r²SCAN single point, 96 runs (36 atoms, 24 k-points): 12 to 34 s each on 16 vCPUs, summing to 31 min.", "r²SCAN DFPT permittivity and Born charges with their ground state (18 atoms, 36 k-points, further k-points of its own for the field's response): 12 s on 16 vCPUs (AMD EPYC).", "phonopy, phonon spectrum and thermal properties from given force constants (18 atoms): 7 s on 4 vCPUs (AMD EPYC).", "phonopy, phonon density of states from given force constants (18 atoms): 4 s on 4 vCPUs (AMD EPYC).", "phonopy, phonon dispersion from given force constants (18 atoms): 2 s on 4 vCPUs (AMD EPYC).", "Together these used 9.2 vCPU-hours."]}}